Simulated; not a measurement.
{"formula": "HfTiP2", "space_group": "P-3m1", "property": "Bader charges", "method": {"name": "r²SCAN, with Bader's analysis of the density", "program": "our DFT code", "known_error": "In our tests on over 100 crystals, our DFT code's and VASP's mean charges of an element differed by 0.01 e in the median, and by about 0.3 e at most, in perchlorates, where our DFT code's match a calculation with all the electrons."}, "notes": ["Sites are numbered by element in the order of the structure's list, and are given only where an element's atoms differ by 0.05 e or more.", "A Bader charge is not an oxidation state: in a salt it's usually smaller, and in an alloy it also counts how the atoms share the space.", "Our own script averages the atoms' charges, and gives any maximum of the density on a bond between two like atoms of a non-metal or metalloid to those atoms.", "Electrons between the atoms, as in an electride, count as an atom's unless the density has a maximum there.", "The values leave out spin–orbit coupling."], "values": {"mean_charges_e": {"Hf": 1.76, "Ti": 1.52, "P": -1.64}, "charges_of_unlike_sites_e": {"P1": -1.85, "P2": -1.66, "P3": -1.53}, "mean_basin_volumes_Å3": {"Hf": 13.0, "Ti": 9.8, "P": 22.1}}, "structure": {"cell": {"a": 3.589, "c": 12.018}, "sites": [["Hf", "2d", "1/3", "2/3", 0.1237], ["Ti", "2d", "1/3", "2/3", 0.3907], ["P", "1a", 0, 0, 0], ["P", "1b", 0, 0, 0.5], ["P", "2d", "1/3", "2/3", 0.7383]], "relaxed_in": "r²SCAN", "starting_structure": "a calculated one from the Open Quantum Materials Database"}, "ground_state": {"method": "r²SCAN", "program": "our DFT code", "energy_above_hull_meV_per_atom": 9, "magnetic_order": "none"}, "run_times": {"this_property": ["Our DFT code, r²SCAN single point with Bader charges (8 atoms, 784 k-points): 35 s on 4 vCPUs (Intel Xeon)."]}}